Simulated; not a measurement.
{"formula": "PrRh6Ge4", "space_group": "P-6m2", "property": "relaxed structure and formation energy", "method": {"name": "r²SCAN", "program": "our DFT code", "known_error": "On compounds of trivalent lanthanides with 4f in the core in our tests, it missed measured volumes by 1.5% and five formation enthalpies by 0.1 eV per atom on average. Its competing phases and elements may have used one too. Put on one zero, their energies agreed within 0.13 meV per atom in nine of ten, but about one magnetic run in fifty ended in another state."}, "notes": ["A learned potential took the relaxation's first steps, and DFT finished it. No distortion of lower symmetry was looked for, except any that an order of spins or orbitals brings, so the crystal may be unstable against one.", "The hull is built from a list of measured and predicted phases of these elements, in the same method. Most of those were relaxed by a learned potential and then loosely by DFT, which in a few left the potential's cell as it was.", "The states at the Fermi level are averaged over about 0.1 eV.", "A label such as Rh1 counts that element's sites, in the structure's order.", "The formation energy is relative to double hcp Pr, fcc Rh and diamond Ge.", "Our list of phases has no other structure of this formula, so none was compared.", "Pr is calculated as trivalent, with its 4f electrons held in the core, so their moment and levels are left out. Its PAW file is pslibrary's, regenerated with an added f projector that was set by agreement with VASP.", "Holding 4f in the core leaves false steps in formation energy from one lanthanide to the next. The energy above the hull mostly cancels these steps. A frozen 4f shell overstates the lanthanides' contraction. In our r²SCAN tests against measured cells, insulators' volumes were typically 2% too large with Pr or Nd and 1 to 2% too small with Dy to Tm, against 0.5% too large with Y, La or Lu."], "values": {"formation_energy_eV_per_atom": -0.773, "energy_above_hull_meV_per_atom": 0, "band_gap_eV": 0.0, "states_at_fermi_level_per_eV_per_atom": 0.35, "unenhanced_sommerfeld_coefficient_mJ_per_K2_per_mol_of_atoms": 0.83, "density_g_per_cm3": 10.12, "volume_Å3_per_atom": 15.65, "magnetic_order_without_4f_moments": "none", "dimensions_of_bonding": 3, "is_polar": false, "nearest_neighbours_Å": {"Rh–Ge": 2.48, "Pr–Ge": 3.14}, "neighbours": {"Pr": "6 Ge at 3.14 Å, 12 Rh (6 at 3.16 and 6 at 3.61 Å) and 2 Pr at 3.87 Å", "Rh1": "5 Ge (1 at 2.48 and 4 at 2.55 Å), 6 Rh (2 at 2.87 and 4 at 2.92 Å) and 2 Pr at 3.61 Å", "Rh2": "4 Ge (2 at 2.48 and 2 at 2.54 Å), 6 Rh (2 at 2.84 and 4 at 2.92 Å) and 2 Pr at 3.16 Å", "Ge1": "9 Rh (3 at 2.48 and 6 at 2.54 Å) [tricapped trigonal prism]", "Ge2": "6 Rh (2 at 2.48 and 4 at 2.55 Å), 2 Ge at 2.89 Å and 2 Pr at 3.14 Å"}, "lowest_mixture_of_other_formulas": [{"formula": "Pr2Rh12Ge7", "space_group": "P-6", "share_of_atoms": 0.764, "formation_energy_eV_per_atom": -0.739, "structure_is_from": "Alexandria"}, {"formula": "RhGe", "space_group": "Pnma", "share_of_atoms": 0.145, "formation_energy_eV_per_atom": -0.558, "structure_is_from": "the Materials Project"}, {"formula": "PrRh2Ge2", "space_group": "I4/mmm", "share_of_atoms": 0.091, "formation_energy_eV_per_atom": -0.954, "structure_is_from": "the Materials Project"}], "energy_above_that_mixture_meV_per_atom": -40}, "structure": {"cell": {"a": 7.165, "c": 3.871}, "sites": [["Pr", "1a", 0, 0, 0], ["Rh", "3j", 0.5331, 0.4669, 0], ["Rh", "3k", 0.2012, 0.7988, 0.5], ["Ge", "1c", "1/3", "2/3", 0], ["Ge", "3k", 0.8009, 0.1991, 0.5]], "relaxed_in": "r²SCAN", "before_relaxation": {"source": "a calculated one from the Materials Project", "space_group": "P-6m2", "cell": {"a": 7.167, "c": 3.875}, "sites": [["Pr", "1a", 0, 0, 0], ["Rh", "3j", 0.5331, 0.4669, 0], ["Rh", "3k", 0.2011, 0.7989, 0.5], ["Ge", "1c", "1/3", "2/3", 0], ["Ge", "3k", 0.8009, 0.1991, 0.5]]}}, "measured": ["Measurements find no magnetic order, down to 0.4 K, by magnetisation, resistivity and heat capacity, on a single crystal (Zhang et al., arXiv:2510.27585, 2025). The calculation holds the 4f electrons of Pr in the core, and so leaves out their moments.", "The measured effective moment of the f ion is 3.56 μB, along c, fitted above 100 K, from a Curie–Weiss fit to susceptibility, on a single crystal (Zhang et al., arXiv:2510.27585, 2025)."], "notes_on_the_results": {"notes": ["The relaxed crystal is itself among the listed phases, one from the Materials Project, and the Materials Project or the COD lists a sample in its space group.", "No lower state came from starting with parallel spins."]}, "run_times": {"relaxation_and_ground_state": ["The learned potential PET-OMat, first guess at the structure, which DFT may not use (11 atoms): 9 s on 4 vCPUs (AMD EPYC).", "Our DFT code, r²SCAN single point, 5 runs (11 atoms): from 10 s (225 k-points, light settings) to 27 s (637 k-points) on 4 vCPUs (AMD EPYC), summing to 1.7 min.", "Our DFT code, r²SCAN relaxation (11 atoms, 270 k-points, 5 steps): 12 s on 16 vCPUs (AMD EPYC).", "Our DFT code, r²SCAN single point with band energies (11 atoms, 360 k-points, bands at 128 k-points): 14 s on 16 vCPUs (AMD EPYC).", "Together these used 14 vCPU-minutes."]}}